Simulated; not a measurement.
{"material": "amorphous Al₉₅La₅ oxynitride with 50% N", "nominal_atomic_percent": {"Al": 43.18, "La": 2.27, "N": 27.27, "O": 27.27}, "how_its_cells_were_made": "The learned potential PET-MAD-S 1.6 cooled 6 melts of about 99 atoms (starting temperature 3300 to 3900 K) at 73 to 86 K/ps, with its pressure corrected to DFT's, to 45% of their starting temperature, and then to 300 K in a few ps. VASP, in r²SCAN+rVV10 without spin, then relaxed each glass's atoms and volume at 0 K. Springs kept the hot anions from pairing. So fast a quench leaves more disorder than a real glass has, and the composition may really crystallise or unmix.", "cell": "Number 6 of 6. One cell's values scatter about the glass's.", "atoms_in_the_cell": {"Al": 43, "La": 2, "N": 27, "O": 27}, "structure": {"method": "A learned potential's quench, last relaxed in r²SCAN+rVV10 by our DFT code.", "cubic_cell_side_angstrom": 10.352, "positions_angstrom": {"Al": [[1.22, 7.49, 10.14], [2.63, 5.96, 4.61], [6.66, 2.67, 7.74], [5.56, 4.51, 5.38], [2.98, 1.14, 6.53], [7.79, 5.86, 3.47], [10.17, 2.23, 1.06], [0.62, 2.7, 6.13], [6.42, 2.58, 3.61], [0.54, 0.73, 8.58], [9.21, 6.34, 8.59], [3.35, 8.73, 3.83], [0.27, 4.45, 3.62], [3.57, 7.82, 8.9], [3.06, 3.2, 4.23], [0.54, 7.97, 3.54], [0.09, 9.79, 1.43], [2.41, 5.92, 1.91], [6.24, 9.01, 9.72], [3.97, 5.48, 9.97], [0.54, 8.32, 7.01], [3.84, 0.82, 9.15], [2.84, 2.76, 1.17], [1.65, 5.74, 7.8], [5.62, 7.06, 4.91], [8.99, 9.26, 8.96], [9.38, 1.72, 3.54], [9.37, 3.47, 8.59], [8.26, 3.8, 1.5], [1.18, 10.3, 4.67], [6.84, 6.11, 0.3], [7.71, 1.48, 0.46], [9.67, 6.47, 1.67], [6.14, 5.79, 7.79], [1.28, 4.38, 10.01], [8.87, 0.32, 6.16], [3.4, 8.86, 0.89], [4.06, 0.7, 3.35], [8.29, 3.57, 5.5], [5.62, 3.04, 0.34], [7.87, 7.95, 6.6], [10.12, 5.91, 5.63], [3.7, 3.53, 7.48]], "La": [[6.93, 9.34, 2.66], [5.86, 10.06, 6.3]], "N": [[5.46, 4.07, 7.19], [4.13, 9.53, 2.37], [7.1, 4.43, 4.38], [2.81, 4.59, 8.73], [9.24, 0.78, 1.95], [6.62, 6.65, 6.31], [6.74, 2.68, 1.75], [9.8, 6.24, 3.75], [8.85, 2.92, 10.28], [0.84, 5.88, 0.86], [2.32, 7.26, 3.35], [8.05, 5.61, 1.59], [2.51, 2.88, 6.07], [3.01, 0.17, 4.94], [4.35, 9.44, 9.5], [9.48, 7.05, 6.9], [9.73, 3.31, 2.57], [10.33, 1.22, 5.13], [7.33, 8.85, 8.25], [3.2, 7.07, 0.33], [1.82, 7.57, 8.26], [10.04, 4.08, 5.4], [10.0, 9.86, 7.49], [1.35, 2.59, 0.23], [2.1, 4.58, 3.53], [0.1, 4.98, 8.63], [7.83, 9.35, 5.33]], "O": [[0.08, 2.27, 7.8], [4.83, 3.17, 4.43], [4.42, 1.63, 7.59], [9.72, 8.2, 2.04], [6.48, 2.19, 9.41], [2.28, 0.64, 8.17], [8.11, 3.68, 7.32], [4.35, 5.77, 4.96], [7.46, 1.28, 6.94], [9.71, 7.7, 9.67], [3.25, 4.5, 1.07], [1.58, 5.97, 6.03], [1.6, 9.09, 0.58], [1.02, 9.72, 3.04], [5.58, 4.81, 0.06], [9.95, 0.09, 9.98], [7.94, 2.07, 4.51], [6.62, 7.15, 3.48], [7.06, 10.22, 0.39], [4.77, 6.57, 8.59], [7.53, 5.88, 9.0], [3.1, 2.08, 2.8], [0.83, 8.62, 5.26], [5.75, 0.87, 3.82], [4.11, 2.05, 0.12], [6.33, 7.73, 0.58], [4.63, 8.45, 4.98]]}}, "density": {"method": "The volume that VASP's r²SCAN+rVV10 gave after the learned potential's quench.", "known_error": "It was 4% from the measured density (root mean square) in 45 oxide glasses and dense films.", "g_per_cm3": 3.37}, "thermal_conductivity": {"method": "Calculated by the harmonic theory of Allen and Feldman, in r²SCAN+rVV10 without spin, by our plane-wave PAW DFT code. That relaxed the cell's atoms again at its volume, to 0.003 eV/Å, and found its force constants by perturbation theory, at 500 eV and Γ. They were interpolated to 4×4×4 wavevectors, with the long-ranged forces of the Born charges. A mode's diffusivity sums its couplings to the others by the heat flux, and we gave that sum's delta function a Gaussian's standard deviation of 1.6 meV, which is four spacings of the lower half of the modes. The modes have Bose–Einstein statistics, and the structure is frozen at every temperature. Anharmonicity, the long free paths of sound waves, any electrons' heat and a film's interfaces are left out.", "known_error": "It usually reads low, and it failed its check on films. For about 55 bulk oxide glasses at room temperature, it gave a median 0.8 of the measured value, and 0.65 to 1.1 for eight in ten. About a quarter of those were measured as diffusivities, which we multiplied by our own heat capacities. For 19 oxide and nitride films the median was 0.8 too, but that range was 0.5 to 1.6, and it predicted the changes between one laboratory's films no better than assuming none. In–Zn and In–Ga–Zn oxides read 0.45 to 0.75, and no oxide of Hf or Zr could be checked. Other temperatures are nearly unchecked, and the cold values can be much lower still, as Si₃N₄'s was at 100 K.", "at_300_k_w_per_m_k": 1.43, "along_x_y_and_z_at_300_k_w_per_m_k": [1.47, 1.44, 1.39], "by_temperature_w_per_m_k": {"100 K": 0.509, "150 K": 0.843, "200 K": 1.1, "250 K": 1.29, "300 K": 1.43, "400 K": 1.61, "500 K": 1.71, "600 K": 1.77}}, "dielectric_response": {"method": "Perturbation theory in r²SCAN+rVV10 by our DFT code, on a shifted 2×2×2 mesh, with the ions' part from the harmonic modes at Γ. One soft mode can dominate that part in a cell.", "known_error": "These weren't themselves checked against measurements. In 356 oxide cells both constants were a median 2% above those of a method in VASP, whose static constant erred by about 25% against measured oxides. That one was 1.6 to 1.8 times too high for five of nine films with much La or Zr, and only 0.4 to 0.6 of the four highest measured constants, those of Nb₂O₅, SrTa₂O₆, LaLuO₃ and a bismuth borate.", "electronic_dielectric_constant": 3.72, "static_dielectric_constant": 11.2, "mean_born_charges_e": {"Al": 2.65, "La": 3.89, "N": -2.4, "O": -2.11}}, "run_times": ["r²SCAN+rVV10 relaxation, perturbation theory with a field and Allen–Feldman sums in our DFT code (99 atoms): 341 s on 16 vCPUs (AMD EPYC)."]}